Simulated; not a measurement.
{"formula": "Si2ON2", "space_group": "Cmc2_1", "property": "point defect", "of": {"defect": "Sb on Si's site"}, "method": {"name": "HSE06 supercell at one k-point, with the atoms relaxed from where r²SCAN left them after a search in PBEsol, and corrected for its size, with r²SCAN's changes of energy in a larger supercell of 160 atoms", "program": "VASP 6.6.1, with our DFT code for the band gap and the permittivities, and pydefect 0.10.1 for the correction", "known_error": "Twenty donors' levels were 0.13 eV from measured ones on average, but the eight deeper than 0.1 eV were 0.3 off and the worst 1.2; it binds localised holes less deeply than our study in r²SCAN, by up to 2 eV in the widest gaps; those tests had no larger supercell and no relaxation in the hybrid. This method failed a later check on impurities of many sorts, though it would have passed without the cases in Ge. It missed 11 of 52 measured levels, and we allowed at most a fifth. With each missed one put at a band edge, it was off by 17% of the gap on average, and a guess of mid-gap by 24%. That leaves out 54 more, which it hadn't settled or hadn't been run for. Of the 33 in hosts other than Ge it missed 2, and was off by 9%, against that guess's 24%."}, "notes": ["Charges from +1 to −3 were calculated, in a supercell of 80 atoms whose images lie 10.5 Å apart. There, at one mean-value k-point, away from Γ, VASP relaxed 30 defect structures with PBEsol, and then, with r²SCAN, the best at each charge that the defect held. A relaxation stops, often at its first step in the second functional, once it is predicted to gain under 4 meV more in the first or 8 meV in the second, and that gain is counted. One that runs out of steps may have up to 50 meV left. The size correction (after Kumagai and Oba) uses a static permittivity of 5.3 to 6.4 by axis.", "Only the nearest neighbours are listed, so longer bonds may be left out.", "The remaining notes are on the crystal's structure and ground state.", "The gap in r²SCAN is typically 20 to 30% too narrow, by our tests."], "caution": "Some of these results are doubtful; see the notes after them.", "values": {"host_band_gap_eV": 6.59, "stable_charges": [1, 0, -1, -3], "transition_levels": [{"charges": "+1/0", "above_valence_band_eV": 3.15, "below_conduction_band_eV": 3.44}, {"charges": "0/-1", "above_valence_band_eV": 3.28, "below_conduction_band_eV": 3.31}, {"charges": "-1/-3", "above_valence_band_eV": 5.69, "below_conduction_band_eV": 0.9}], "capture_of_a_carrier": {"charge_before": 0, "captures": "electron", "zero_phonon_line_eV": 3.31, "relaxation_energy_eV": 1.36, "mean_phonon_energy_meV": 81, "huang_rhys_factor": 16.8, "classical_barrier_to_nonradiative_capture_eV": 0.7, "emission_peak_if_radiative_eV": 1.95, "emission_width_at_300_K_eV": 0.82}}, "structure": {"cell": {"a": 8.885, "b": 5.501, "c": 4.856}, "sites": [["Si", "8b", 0.1768, 0.1506, 0], ["O", "4a", 0, 0.2108, 0.0513], ["N", "8b", 0.2183, 0.1241, 0.6552]], "relaxed_in": "r²SCAN", "starting_structure": "a measured one from the Crystallography Open Database"}, "ground_state": {"method": "r²SCAN", "program": "our DFT code", "energy_above_hull_meV_per_atom": 0, "magnetic_order": "none"}, "notes_on_the_results": {"notes": ["VASP then relaxed the perfect cell and six of the defect's structures in HSE06, on the same lattice. The perfect cell's atoms moved by up to 0.03 Å, which gained 0.02 eV, and the defect's structures were given the same moves beforehand. The valence-band top is the perfect cell's highest level, moved by r²SCAN's step from its k-point to the true top. The gap of 6.59 eV is HSE06's by our DFT code on r²SCAN's structure, less the 0.02 eV by which relaxing narrowed it at the cell's k-point.", "With r²SCAN, VASP also relaxed the states that are stable or nearly so in a larger supercell, of 160 atoms whose images lie 13.2 Å apart, and corrected them likewise. That changed their energies by −0.05 eV at +1, +0.06 eV at 0, +0.12 eV at −1, −0.07 eV at −2 and −0.16 eV at −3. HSE06 wasn't run in that cell, and its energies at those charges are given the same changes. A still larger cell might move a level by up to as much again, either way.", "As the Fermi level rises through the gap, the defect's charge goes from +1 to 0, then −1, then −3. (+1/0) lies 3.15 eV above the valence-band top and 3.44 eV below the conduction-band bottom. (0/−1) lies 3.28 eV above the valence-band top and 3.31 eV below the conduction-band bottom. (−1/−3) lies 5.69 eV above the valence-band top and 0.90 eV below the conduction-band bottom. It takes more than one electron at once (negative U), and there the charge −2 lies 0.11 eV higher.", "Counting from the valence-band top, the study from r²SCAN's energies, in HSE06's gap of 6.61 eV on r²SCAN's structure, has (+1/0) unsettled at 2.80 eV; (0/−1) at 3.57 eV; (−1/−3) at 5.71 eV. That study's energy at a charge of 0 isn't plain r²SCAN's, whose self-interaction tends to spread a carrier. The trapped hole's energy is taken from its orbital, as calculated in the same structure without that carrier.", "At a charge of +1, it has 1 O at 1.86 Å and 3 N at 1.92 Å, where Si had 1 O at 1.62 Å and 3 N at 1.72 Å. At a charge of 0, with one unpaired electron and 88% of the atoms' spin on one Sb, one O and one N, it has 1 O at 1.98 Å and 3 N at 1.98 to 2.03 Å, where Si had 1 O at 1.62 Å and 3 N at 1.72 Å, and lies 0.4 Å off the site, and one O atom has moved 0.8 Å away from the defect's site. At a charge of −1, it has 3 N at 2.04 to 2.16 Å and 1 O at 2.07 Å, where Si had 1 O at 1.62 Å and 3 N at 1.72 Å, and lies 0.6 Å off the site, and one O atom has moved 1.0 Å away from the defect's site. At a charge of −3, it has 2 N at 2.12 to 2.21 Å, 1 O at 2.24 Å and 1 Si at 2.45 Å, where Si had 1 O at 1.62 Å and 3 N at 1.72 Å (of which 1 N is now 2.62 Å away), and lies 0.8 Å off the site, and one O atom has moved 1.6 Å away from the defect's site.", "The defect's own relaxation in HSE06 gained 0.02 eV at +1, 0.01 eV at 0, 0.01 eV at −1, 0.02 eV at −2 and 0.03 eV at −3. With self-interaction taken out, the study in r²SCAN traps a hole 3.57 eV from the valence-band top, at a charge of 0. Methods can differ by half an eV or more on such a carrier, even on one structure.", "At a charge of 0 the defect can capture an electron from the conduction-band bottom, which frees 3.31 eV. The atoms then move, by 3.0 amu^½ Å in mass-weighted distance, and give 1.36 eV to phonons, so the emission peaks at 1.95 eV. Of that relaxation, 0.30 eV is the correction for the cell's size, mostly for the ions' polarisation beyond it. The motion and its forces are only those within the cell. By the forces that set off that motion, the phonons' mean energy is 81 meV, and so the Huang–Rhys factor is 17. That makes the band 0.78 eV wide at half its height in the cold, and 0.82 eV at 300 K. The two states' parabolas cross 0.70 eV up, which is the classical barrier to capture without light. Any error in HSE06's gap passes into these energies. Stiff modes rule the phonons' mean energy, so the Huang–Rhys factor is a lower bound. In our one test, HSE06 put the emission of C in GaN 0.6 eV too low.", "The charge 0 is stable by only 0.06 eV, which is within this method's error, so it may not be stable at all. HSE06 often makes so wide a gap too narrow, by a few tenths of an eV or, in the widest, by over 2 eV, so levels may lie further from one edge or both than is given, and one just inside the true gap may be missed.", "The functionals r²SCAN and HSE06 agree that this defect can turn positive (a donor level) or negative (an acceptor level), and that it is stable at a charge of +1, 0, −1 and −3. A level counts here however deep it is, and needn't dope the crystal. Further charges may be stable in r²SCAN. Of the levels that can be compared, (0/−1) differs most: r²SCAN and HSE06 put it 54% and 50% of the way up their gaps, and differ by 4% of the gap. Levels that aren't settled in r²SCAN are left out of this comparison, and the functionals may differ more on those. These results aren't independent: the hybrid starts from r²SCAN's structures and spins and tries no other charge, and r²SCAN takes HSE06's band edges. The defect wasn't calculated in DD-RSH-CAM.", "Across a series of dopants on Si's site in this crystal, r²SCAN, HSE06 and DD-RSH-CAM mostly agree on the trend of the levels that all three give as values. Among 9 dopants, 36 pairs of those levels have the same charges and lie at least 5% of the gap apart in some functional, and all three put 34 of these pairs in the same order. That leaves out any level that one of them doesn't settle, on which they may agree less. On whether a dopant can turn positive, negative, both or neither anywhere in the gap, they agree for 6 of the 7 whose stable charges all three give."]}, "run_times": {"this_property": ["Our DFT code, r²SCAN single point (10 atoms, 72 k-points): 4 s on 4 vCPUs (AMD EPYC).", "Our DFT code, HSE06 single point with band energies (10 atoms, 60 k-points, bands at 2 k-points): 28 s on 16 vCPUs (AMD EPYC).", "Our DFT code, r²SCAN single point with band energies (10 atoms, 180 k-points, bands at 4 k-points): 5 s on 4 vCPUs (AMD EPYC).", "Our DFT code, r²SCAN DFPT Γ-point phonons, permittivity and Born charges with their ground state (10 atoms, 72 k-points, further k-points of its own for the field's response): 14 s on 16 vCPUs (AMD EPYC).", "pydefect, finite-size charge corrections, 50 runs: 1 to 3 s each on 4 vCPUs, summing to 1.7 min.", "Its runs, timed or not, include those on the perfect crystal, and the semilocal search for the defect's structures."]}}